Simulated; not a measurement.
{"formula": "AgAlS2", "space_group": "R3m", "property": "phonon spectrum", "method": {"name": "harmonic phonons by finite displacements in r²SCAN", "program": "Our DFT code for the forces and phonopy 4.13 for the interpolation, with our own scripts for the force constants and sums", "known_error": "In our tests of r²SCAN, 11 of 136 crystals with a measured structure had an imaginary mode, and in 7 crystals whose lowest mode was at 20i to 73i cm⁻¹, VASP's lay within 9 cm⁻¹ of it."}, "notes": ["The force constants are from frozen waves at 8 distinct wavevectors, on a superlattice that is at least 14 Å across.", "The LO–TO splitting is from Born charges and ε∞ found by perturbation theory in our DFT code with r²SCAN.", "The optical frequencies at Γ are without the shift of the longitudinal modes.", "The zone's boundary is listed only where a wave doubles the cell.", "The dispersion's lines are in the reciprocal axes of the conventional cell, and run from Γ up to the wave that doubles the primitive cell. A point with * is interpolated, which is least sure for the lowest branches, and can make a real mode imaginary. At ζ = 0 the longitudinal modes have their shift for that direction. A mode with * that lies below the lowest calculated one may be the interpolation's own error.", "A negative frequency is an imaginary one.", "Wavevectors q are in the reciprocal axes of the conventional cell.", "The remaining notes are on the crystal's structure and ground state.", "r²SCAN puts Cu's and Ag's filled d levels too high, so such a compound's gap is typically 0.6 to 1.1 eV too narrow, and can close."], "caution": "Some of these results are doubtful; see the notes after them.", "structure": {"cell": {"a": 3.517, "c": 20.664}, "sites": [["Ag", "3a", 0, 0, 0], ["Al", "3a", 0, 0, 0.1563], ["S", "3a", 0, 0, 0.4226], ["S", "3a", 0, 0, 0.8832]], "relaxed_in": "r²SCAN", "starting_structure": "a calculated one from the Materials Project"}, "values": {"has_imaginary_modes": true, "most_imaginary_frequency_cm-1": -28, "most_imaginary_at": "q = (1/4, 1/4, 3/2)", "highest_frequency_cm-1": 484, "optical_frequencies_at_gamma_cm-1": [-18, -18, 193, 193, 201, 319, 319, 353, 447], "highest_longitudinal_frequency_at_gamma_cm-1": 484, "frequencies_at_zone_boundary_cm-1": {"q = (1/2, 0, 1/2)": [-22, -11, 105, 160, 181, 210, 239, 284, 323, 337, 347, 406], "q = (0, 1/2, 1)": [-21, -12, 103, 160, 174, 201, 233, 291, 326, 338, 344, 415], "q = (0, 0, 3/2)": [-18, -18, 45, 45, 121, 172, 190, 190, 320, 320, 361, 483]}, "dispersion_cm-1": {"(ζ, 0, 0)": {"ζ = 0": [-18, 0, 0, 0, 21, 193, 201, 205, 319, 353, 423, 447], "ζ = 3/8*": [-20, -15, 93, 148, 179, 210, 258, 261, 322, 326, 352, 418], "ζ = 1/2*": [-22, -12, 105, 160, 179, 208, 237, 286, 324, 337, 346, 408], "ζ = 3/4": [-19, -4, 89, 121, 163, 202, 204, 289, 319, 320, 366, 409], "ζ = 9/8*": [-14, -10, 68, 78, 122, 172, 197, 232, 317, 344, 365, 451], "ζ = 3/2": [-21, -12, 103, 160, 174, 201, 233, 291, 326, 338, 344, 415]}, "(ζ, ζ, 0)": {"ζ = 0": [-18, 0, 0, 0, 21, 193, 201, 205, 319, 353, 423, 447], "ζ = 1/6*": [-18, -10, 71, 146, 179, 208, 229, 272, 303, 336, 372, 411], "ζ = 1/4": [-27, -3, 97, 174, 208, 236, 255, 260, 303, 337, 356, 392], "ζ = 1/3*": [-32, 11, 102, 181, 220, 253, 263, 282, 288, 314, 360, 386], "ζ = 1/2": [-21, -12, 103, 160, 174, 201, 233, 291, 326, 338, 344, 415]}, "(0, 0, ζ)": {"ζ = 0": [-18, -18, 0, 0, 0, 193, 193, 209, 319, 319, 359, 484], "ζ = 3/8*": [-17, -17, 16, 16, 39, 193, 193, 206, 319, 319, 359, 484], "ζ = 3/4*": [-17, -17, 31, 31, 75, 192, 192, 195, 320, 320, 360, 483], "ζ = 9/8*": [-18, -18, 41, 41, 106, 181, 190, 190, 320, 320, 361, 483], "ζ = 3/2": [-18, -18, 45, 45, 121, 172, 190, 190, 320, 320, 361, 483]}}, "density_of_states": {"bin_width_cm-1": 25, "percent_of_modes": [2, 1, 1, 5, 4, 2, 7, 6, 7, 7, 6, 4, 9, 9, 6, 3, 5, 1, 0, 0], "percent_imaginary": 14.3}, "mean_frequency_cm-1": null, "zero_point_energy_meV_per_atom": null, "vibrational_entropy_J_per_K_mol_atoms": null, "isochoric_heat_capacity_J_per_K_mol_atoms": null}, "ground_state": {"method": "r²SCAN", "program": "our DFT code", "energy_above_hull_meV_per_atom": 89, "magnetic_order": "none"}, "notes_on_the_results": {"notes": ["There are imaginary modes at 8 of the 8 wavevectors that were calculated. The lowest calculated mode is 28i cm⁻¹ at q = (1/4, 1/4, 3/2). It has 100% of its kinetic energy on Ag, and moves the atoms mostly perpendicular to c. Ag moves furthest. So the crystal would distort at 0 K, unless zero-point motion prevents it. Heat can make such a structure stable, which harmonic phonons can't show.", "The sums over the modes don't count as values, since they need every mode to be real. With every imaginary mode, which is 14.3% of all, taken as a real one of the same size, the sums over the zone give a mean frequency of 214 cm⁻¹, a zero-point energy of 39.8 meV per atom, and at 298 K an entropy of 35.7 and a heat capacity of 22.3 J/(K·mol of atoms).", "The remaining notes are on the crystal's structure and ground state.", "The crystal lies 89 meV per atom above another structure of this formula, a measured one (COD 1509153) in space group I-42d."]}, "run_times": {"this_property": ["Our DFT code, r²SCAN single point, 29 runs: from 13 s (4 atoms, 512 k-points) to 76 s (8 atoms, 256 k-points) on 4 vCPUs (Intel Xeon), summing to 21 min.", "Our DFT code, r²SCAN single point, 28 runs (16 atoms, 128 k-points): 8 to 53 s each on 16 vCPUs, summing to 8.6 min.", "Our DFT code, r²SCAN DFPT permittivity and Born charges with their ground state (4 atoms, 242 k-points, further k-points of its own for the field's response): 31 s on 4 vCPUs (Intel Xeon).", "phonopy, phonon spectrum and thermal properties from given force constants (4 atoms): 2 s on 4 vCPUs (AMD EPYC).", "phonopy, phonon density of states from given force constants (4 atoms): 2 s on 4 vCPUs (AMD EPYC).", "phonopy, phonon dispersion from given force constants (4 atoms): 1 s on 4 vCPUs (AMD EPYC).", "Together these used 3.7 vCPU-hours."]}}